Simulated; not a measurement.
{"formula": "CdSnAs2", "space_group": "I-42d", "property": "point defect", "of": {"defect": "Cd on Sn's site"}, "method": {"name": "HSE06 supercell at one k-point, with the atoms relaxed from where r²SCAN+rVV10 left them after a search in PBEsol, and corrected for its size, with r²SCAN+rVV10's changes of energy in a larger supercell of 96 atoms", "program": "VASP 6.6.1, with our DFT code for the band gap and the permittivities, our DFT code for the step to the valence-band top and the gap's change on relaxing, and pydefect 0.10.1 for the correction", "known_error": "This sort of defect wasn't checked systematically, but donors' levels deeper than 0.1 eV were 0.3 eV from measured ones on average, and anion vacancies' 0.5 eV; those tests had no larger supercell, no relaxation in the hybrid and no host whose gap r²SCAN closes. Any check of this hybrid's levels against measurement, here or in the notes, used r²SCAN's step from the supercell's highest filled level to the valence-band top. None was repeated with the hybrid's own step, which is used here. That step is calculated in our DFT code, and is taken to be the same in VASP."}, "notes": ["Only the nearest neighbours are listed, so longer bonds may be left out.", "The values leave out spin–orbit coupling."], "caution": "Some of these results are doubtful; see the notes after them.", "structure": {"cell": {"a": 6.116, "c": 11.964}, "sites": [["Cd", "4a", 0, 0, 0], ["Sn", "4b", 0, 0, 0.5], ["As", "8d", 0.2541, 0.25, 0.125]], "relaxed_in": "r²SCAN+rVV10", "starting_structure": "a calculated one from the Materials Project"}, "values": {"host_band_gap_eV": 0.29, "stable_charges": [0, -1, -2], "further_charges_may_be_stable": true, "transition_levels": [{"charges": "0/-1", "above_valence_band_eV": null, "below_conduction_band_eV": null}, {"charges": "-1/-2", "above_valence_band_eV": null, "below_conduction_band_eV": null}]}, "ground_state": {"method": "r²SCAN+rVV10", "program": "our DFT code", "energy_above_hull_meV_per_atom": 0, "magnetic_order": "none"}, "notes_on_the_results": {"notes": ["Charges from +2 to −2 were calculated, in a supercell of 48 atoms whose images lie 11.4 Å apart. There, at one mean-value k-point, away from Γ, VASP relaxed 17 defect structures with PBEsol, and then, with r²SCAN+rVV10, the best at each charge that the defect held. A relaxation stops, often at its first step in the second functional, once it is predicted to gain under 4 meV more in the first or 8 meV in the second, and that gain is counted. One that runs out of steps may have up to 50 meV left. The size correction (after Kumagai and Oba) uses a static permittivity of 15.5 to 17.0 by axis, from our DFT code's perturbation theory with r²SCAN. That functional gives this crystal next to no gap, so the permittivity is a rough one, from a coarse k-mesh that avoids the points of high symmetry.", "VASP then relaxed the perfect cell and five of the defect's structures in HSE06, on the same lattice but without dispersion forces. The perfect cell's atoms moved by up to 0.01 Å, which gained 0.01 eV, and the defect's structures were given the same moves beforehand. The valence-band top is the perfect cell's highest level, moved by HSE06's own step from its k-point to the true top. The gap of 0.29 eV is HSE06's by our DFT code on r²SCAN's structure, plus the 0.02 eV by which relaxing widened it in the crystal's own cell. The step from the perfect cell's highest filled level to the valence-band top is 0.31 eV, by two HSE06 runs in our DFT code: the relaxed perfect supercell at its one k-point, and the crystal's own cell on a k-mesh, with its atoms given that part of the supercell's moves which keeps the crystal's symmetry. Having only one k-point shifts that level, usually downwards through the exact exchange, and counting the step from it cancels that error.", "A carrier is widely spread in the hybrid. In so small a cell its exchange with itself and the size correction then make its level too deep, so that isn't settled. In our tests such acceptors came out 0.15 to 0.35 eV deeper than measured.", "With r²SCAN+rVV10, VASP also relaxed the states that are stable or nearly so in a larger supercell, of 96 atoms whose images lie 14.3 Å apart, and corrected them likewise. That changed their energies by +0.20 eV at 0, +0.10 eV at −1 and −0.03 eV at −2. HSE06 wasn't run in that cell, and its energies at those charges are given the same changes. A still larger cell might move a level by up to as much again, either way.", "As the Fermi level rises through the gap, the defect's charge goes from 0 to −1, then −2. (0/−1) isn't settled: at a charge of 0, a further hole may well be held like the one before it, but this method can't show by how much. (−1/−2) isn't settled, and came out 0.22 eV above the valence-band top and 0.08 eV below the conduction-band bottom. It isn't known whether the defect can turn positive.", "Counting from the valence-band top, the study from r²SCAN+rVV10's energies, in HSE06's gap of 0.27 eV on r²SCAN's structure, has (0/−1) not settled; (−1/−2) at 0.15 eV.", "At a charge of −2, it has 4 As at 2.61 Å, where Sn had 4 As at 2.61 Å. At a charge of −1, with one unpaired electron and 34% of the atoms' spin on two As, it has 4 As at 2.60 to 2.65 Å, where Sn had 4 As at 2.61 Å.", "At a charge of +2 it can rearrange, but the best such structure that was found misses being stable by 0.78 eV where it comes nearest: it has 4 As at 2.52 to 2.76 Å, where Sn had 4 As at 2.61 Å, and lies 0.8 Å off the site, and 2 As atoms have moved 0.8 Å towards the defect's site, and two As have formed a bond of 2.63 Å.", "The defect's own relaxation in HSE06 gained 0.04 eV at +2, 0.03 eV at +1, 0.02 eV at 0, 0.01 eV at −1 and 0.01 eV at −2. At a charge of −1 a carrier has a wide orbital, which in so small a cell gains up to 0.10 eV too much by exchange with itself, so it may be bound that much less.", "That near the conduction-band bottom, and at so high a charge, (−1/−2) may not lie in the gap at all, given the error of the correction for the cell's size.", "These further numbers aren't settled. By HSE06's own states, at +2, +1, 0, −1 and −2, (0/−1) lies 0.03 eV inside the valence band. The energy of so spread a hole depends on the cell. At its one k-point, the perfect crystal's highest filled level lies 0.31 eV below the valence-band top, and the hole gains up to 0.10 eV by exchange with itself.", "The remaining notes are on the crystal's structure and ground state.", "The ground state's bands, in r²SCAN+rVV10, touch or overlap only slightly, and that functional can close a real gap."]}, "run_times": {"this_property": ["Our DFT code, r²SCAN single point, 2 runs (8 atoms): 5 s (75 k-points) and 12 s (432 k-points) on 4 vCPUs (AMD EPYC).", "Our DFT code, r²SCAN single point with band energies, 2 runs (8 atoms, 200 k-points): 11 s (bands at 112 k-points) and 23 s (bands at 301 k-points) on 16 vCPUs (Intel Xeon).", "Our DFT code, r²SCAN single point with band energies, 3 runs (8 atoms): from 7 s (75 k-points, bands at 4 k-points) to 15 s (200 k-points, bands at 15 k-points) on 4 vCPUs (AMD EPYC), summing to 31 s.", "Our DFT code, HSE06 single point (8 atoms, 75 k-points): 20 s on 16 vCPUs (AMD EPYC).", "Our DFT code, HSE06 single point with band energies, 3 runs (8 atoms, 75 k-points, bands at 3 k-points): 41 to 86 s each on 16 vCPUs, summing to 3.5 min.", "Our DFT code, r²SCAN DFPT permittivity and Born charges with their ground state (8 atoms, 32 k-points): 4.8 min on 4 vCPUs (AMD EPYC).", "Our DFT code, r²SCAN DFPT Γ-point phonons with their ground state (8 atoms, 32 k-points): 13 min on 4 vCPUs (AMD EPYC).", "pydefect, finite-size charge corrections, 22 runs: 2 to 4 s each on 4 vCPUs, summing to 54 s.", "Our DFT code, HSE06 single point of the perfect supercell for the step to the valence-band top (48 atoms, 1 k-point): 30 s on 16 vCPUs (Intel Xeon).", "Our DFT code, HSE06 single point with band edges, on the relaxed atoms, for the step to the valence-band top (8 atoms, 125 k-points): 28 s on 16 vCPUs (Intel Xeon).", "Our DFT code, HSE06 single point with band edges for the step to the valence-band top (8 atoms, 125 k-points): 24 s on 16 vCPUs (Intel Xeon).", "Its runs, timed or not, include those on the perfect crystal, and the semilocal search for the defect's structures."]}}